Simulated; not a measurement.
{"formula": "OsB2", "space_group": "Pmmn", "property": "surface energy and work function", "of": {"face": "(1 1 0)", "termination": "B, with Os at 0.48 Å beneath it as cut"}, "method": {"name": "r²SCAN on a slab", "program": "our DFT code", "known_error": "In our r²SCAN tests, work functions were 0.2 eV too low on average and up to 0.7 (37 faces of 16 crystals), and five elements' mean surface energies within 21% of measurement; compounds' are untested."}, "notes": ["The surface stress is rough: in our test on one face of a metal, it went from 0.8 to 1.9 N/m with the mesh and the thickness.", "The slab is bare and stoichiometric. A learned potential (PET-OMat) chose its cut and starting positions, from which r²SCAN relaxed it. A reconstruction may have been missed, and no other thickness was tried.", "The values leave out spin–orbit coupling."], "caution": "The crystal's structure or ground state is in some doubt; see the notes after the results.", "values": {"surface_energy_J_per_m2": 2.12, "work_function_eV": 5.54, "tensile_surface_stress_averaged_over_directions_N_per_m": 4.5, "outer_atoms_move_out_from_slab_middle_A": {"B": -0.07}}, "structure": {"origin_choice": 2, "cell": {"a": 2.876, "b": 4.683, "c": 4.075}, "sites": [["Os", "2a", 0.25, 0.25, 0.1561], ["B", "4e", 0.25, 0.0557, 0.6388]], "relaxed_in": "r²SCAN", "starting_structure": "a measured one from the Crystallography Open Database", "slab": {"atoms": 30, "thickness_A": 12.3, "surface_cell": {"a": 4.08, "b": 5.5, "gamma": 90.0}}}, "ground_state": {"method": "r²SCAN", "program": "our DFT code", "energy_above_hull_meV_per_atom": 0, "magnetic_order": "none"}, "notes_on_the_results": {"notes": ["The cut breaks 17.9 Os–B (2.19 Å), 17.9 Os–Os (2.88 to 3.03 Å) and 8.9 B–B (1.90 Å) bonds per nm², for the two new faces together.", "The remaining notes are on the crystal's structure and ground state.", "Only estimates put some other structures of this formula higher, so one may still be lower. They rest partly on a stored DFT result in VASP's r²SCAN, shifted by a fit to the scale of our DFT code's r²SCAN, and partly on a structure that a learned potential relaxed, and DFT didn't."]}, "run_times": {"this_property": ["The learned potential PET-OMat, first guess at the structure, which DFT may not use (6 atoms): 10 s on 4 vCPUs (AMD EPYC).", "The learned potential PET-OMat, screening and relaxations of candidate slabs, 3 runs (at most 112 atoms): from 33 s (1 face) to 3.8 min (12 faces) on 16 vCPUs (AMD EPYC), summing to 5.0 min.", "Our DFT code, r²SCAN relaxation in a fixed cell, 4 runs (cell with vacuum): from 12 s (24 atoms, 104 k-points, 5 steps) to 39 s (36 atoms, 64 k-points, 6 steps) on 16 vCPUs (AMD EPYC), summing to 90 s.", "Our DFT code, r²SCAN single point, 7 runs: from 8 s (6 atoms, 3,724 k-points) to 39 s (36 atoms, 121 k-points, cell with vacuum) on 16 vCPUs (AMD EPYC), summing to 2.3 min.", "Our DFT code, r²SCAN single point (6 atoms, 3,648 k-points): 21 s on 4 vCPUs (AMD EPYC).", "Together these used 2.4 vCPU-hours.", "These runs were for 4 cuts of its faces together."]}}